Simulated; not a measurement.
{"formula": "NaF", "space_group": "Fm-3m", "property": "the gap, split-off energies, and Rashba and valley splittings of an insulator", "method": {"name": "a study of the band edges with spin–orbit coupling, starting from the crystal as relaxed in r²SCAN", "program": "dft", "settings": {"functional": "r2SCAN"}, "run_in": "r²SCAN with spin–orbit coupling", "as_run": ["The DFT code calculated the crystal again in r²SCAN with spin–orbit coupling, self-consistently and with no atom moved."], "in_general": "The DFT code finds the band edges self-consistently with spin–orbit coupling, on the ground state's structure. A Rashba or other linear coefficient is half the slope at which the spins' branches part, from where time reversal joins them. In r²SCAN, split-off energies lie typically 5% under the measurements in Carrier and Wei (arXiv:cond-mat/0403409). One giant Rashba splitting matches Sakano's photoemission (arXiv:1205.3005). The gaps are too narrow. The DFT code gives the levels and spins. Our own scripts take their differences and slopes, and take the crystal field out of a split-off energy by Hopfield's model."}, "notes": ["The DFT code calculated the crystal again in r²SCAN with spin–orbit coupling, self-consistently and with no atom moved.", "The crystal has an inversion, which with time reversal keeps every level twofold, so no band's spins are split."], "structure": {"cell": {"a": 4.594}, "sites": [["Na", "4a", 0, 0, 0], ["F", "4b", 0.5, 0.5, 0.5]], "relaxed_in": "r²SCAN", "starting_structure": "a measured one from the Crystallography Open Database"}, "values": {"band_gap_with_spin–orbit_coupling_in_r²SCAN_in_eV": 7.26, "split-off_energy_of_the_valence_edge_in_r²SCAN_in_eV": 0.062, "spin_splitting_at_the_valence_edge_in_r²SCAN_in_meV": 0, "linear_coefficient_of_the_valence_edge's_spin_splitting_in_r²SCAN_in_eV_Å": 0, "share_of_Rashba's_pattern_in_the_valence_edge's_spins_in_r²SCAN_in_%": 0, "share_of_the_valence_edge's_spins_on_one_axis_in_r²SCAN_in_%": null, "overall_share_of_the_valence_edge's_spins_on_one_axis_in_r²SCAN_in_%": null, "split-off_energy_of_the_conduction_edge_in_r²SCAN_in_eV": null, "spin_splitting_at_the_conduction_edge_in_r²SCAN_in_meV": 0, "linear_coefficient_of_the_conduction_edge's_spin_splitting_in_r²SCAN_in_eV_Å": 0, "share_of_Rashba's_pattern_in_the_conduction_edge's_spins_in_r²SCAN_in_%": 0, "share_of_the_conduction_edge's_spins_on_one_axis_in_r²SCAN_in_%": null, "overall_share_of_the_conduction_edge's_spins_on_one_axis_in_r²SCAN_in_%": null, "valley_splitting_of_the_valence_edge_in_r²SCAN_in_meV": 0}, "notes_on_the_results": {"notes": ["Band gap with the coupling: 7.26 eV, direct, at Γ, against 7.28 eV without it.", "Without the coupling, the valence edge at Γ is a threefold level. With it, the edge there is fourfold, counting spins, and a twofold level lies 62 meV lower, which is the split-off energy.", "Without the coupling, the conduction edge isn't a threefold level that lies clear of the other bands, so it gets no split-off energy."]}, "run_times": {"this_calculation": ["r²SCAN+SOC single point with band energies (2 atoms, 7×7×7 k-mesh, with a search for the band edges over many further k-points): 6 s on 4 vCPUs (Intel Xeon)."]}}